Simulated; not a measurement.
{"formula": "Ca2MnAlO6", "space_group": "P2_1/c", "property": "relaxed structure and formation energy", "method": {"name": "r²SCAN+U (U = 1.7 eV on Mn)", "program": "dft", "known_error": "On oxides and halides with a U in our tests, it missed measured formation enthalpies by 0.03 eV per atom and volumes by 1% on average. Its competing phases and elements may have used any of our builds. Put on one zero, their energies agreed within 0.13 meV per atom in nine of ten, but about one magnetic run in fifty ended in another state."}, "notes": ["A learned potential took the relaxation's first steps, and DFT finished it. No distortion of lower symmetry was looked for, except any that an order of spins or orbitals brings, so the crystal may be unstable against one.", "The hull is built from a list of measured and predicted phases of these elements, in the same method. Most of those were relaxed by a learned potential and then loosely by DFT, which in a few left the potential's cell as it was.", "The energies of the metals with a U, and of O₂, F₂ and Cl₂, each have a shift that is fitted to measured formation enthalpies.", "The states at the Fermi level are averaged over about 0.1 eV.", "A label such as O1 counts that element's sites, in the structure's order.", "The formation energy is relative to fcc Ca, Mn's fitted energy, fcc Al and O₂'s fitted energy.", "Our list of phases has no other structure of this formula, so none was compared.", "r²SCAN+U can choose the wrong magnetic order, or give one to a crystal that really has none."], "caution": "Some of these results are doubtful; see the notes after them.", "structure": {"cell": {"a": 5.263, "b": 5.261, "c": 9.117, "beta": 125.25}, "sites": [["Ca", "4e", 0.2528, 0.017, 0.7501], ["Mn", "2a", 0, 0, 0], ["Al", "2d", 0.5, 0, 0.5], ["O", "4e", 0.2045, 0.0053, 0.25], ["O", "4e", 0.2488, 0.7259, 0.0233], ["O", "4e", 0.2977, 0.226, 0.0234]], "relaxed_in": "r²SCAN+U (U = 1.7 eV on Mn)", "before_relaxation": {"source": "a calculated one from the Alexandria database", "space_group": "P2_1/c", "cell": {"a": 5.326, "b": 5.336, "c": 9.223, "beta": 125.25}, "sites": [["Ca", "4e", 0.2541, 0.0224, 0.7502], ["Mn", "2a", 0, 0, 0], ["Al", "2d", 0.5, 0, 0.5], ["O", "4e", 0.1989, 0.0079, 0.2509], ["O", "4e", 0.2492, 0.7215, 0.0266], ["O", "4e", 0.306, 0.2233, 0.0269]]}}, "values": {"formation_energy_eV_per_atom": -2.75, "energy_above_hull_meV_per_atom": 60, "band_gap_eV": 0.0, "states_at_fermi_level_per_eV_per_atom": 0.3, "unenhanced_sommerfeld_coefficient_mJ_per_K2_per_mol_of_atoms": 0.7, "density_g_per_cm3": 4.16, "volume_Å3_per_atom": 10.31, "magnetic_order": "ferromagnetic", "kind_of_order_is_decided_in_this_method": true, "net_moment_μB_per_formula_unit": 4.0, "dimensions_of_bonding": 3, "is_polar": false, "nearest_neighbours_Å": {"Al–O": 1.88, "Mn–O": 1.88, "Ca–O": 2.41}, "neighbours": {"Ca": "12 O at 2.41 to 2.94 Å [CaO₁₂ cuboctahedron]", "Mn": "6 O at 1.88 Å [MnO₆ octahedron]", "Al": "6 O at 1.88 Å [AlO₆ octahedron]", "O1": "1 Mn at 1.88 Å, 1 Al at 1.88 Å (Mn–O–Al 165°) and 4 Ca at 2.41 to 2.86 Å", "O2": "1 Mn at 1.88 Å, 1 Al at 1.88 Å (Mn–O–Al 165°) and 4 Ca (3 at 2.42 to 2.61 and 1 at 2.93 Å)", "O3": "1 Al at 1.88 Å, 1 Mn at 1.88 Å (Al–O–Mn 165°) and 4 Ca (3 at 2.42 to 2.61 and 1 at 2.94 Å)"}, "shortest_distances_of_other_pairs_Å": {"Ca–Al": 3.15, "Ca–Mn": 3.15, "Ca–Ca": 3.7, "Mn–Al": 3.72}, "lowest_mixture_of_other_formulas": [{"formula": "CaAl2O4", "space_group": "P2_1/m", "share_of_atoms": 0.35, "formation_energy_eV_per_atom": -3.411, "structure_is_from": "the Materials Project"}, {"formula": "Ca2Mn3O8", "space_group": "C2/m", "share_of_atoms": 0.325, "formation_energy_eV_per_atom": -2.432, "structure_is_from": "the Materials Project"}, {"formula": "Ca2MnO4", "space_group": "I4_1/acd", "share_of_atoms": 0.175, "formation_energy_eV_per_atom": -2.784, "structure_is_from": "the Materials Project"}, {"formula": "CaO2", "space_group": "C2/c", "share_of_atoms": 0.15, "formation_energy_eV_per_atom": -2.259, "structure_is_from": "OQMD"}], "energy_above_that_mixture_meV_per_atom": 60}, "notes_on_the_results": {"notes": ["Through its 12 O, Ca shares faces with 6 Ca, 4 Mn and 4 Al, and corners with 12 Ca. Through its 6 O, Mn shares faces with 8 Ca, and corners with 6 Al. Through its 6 O, Al shares faces with 8 Ca, and corners with 6 Mn.", "Occupations of the d shells' natural orbitals, out of 1 for each spin, with U = 1.7 eV on Mn: Mn, majority 0.99 × 3, 0.44 × 2 and minority 0.33 × 2, 0.16 × 3.", "The electrons with a U may settle in several states, and this is the lowest that a search found in this cell.", "It has no gap, as the valence and conduction bands overlap, by at least 0.48 eV.", "The crystal comes out as a metal with its U, which suits insulators: a U favours moments, and an order of charges or orbitals that would open a gap can be missed."]}, "run_times": {"relaxation_and_ground_state": ["The learned potential PET-OMat, first guess at the structure, which DFT may not use (20 atoms): 15 s on 4 vCPUs (AMD EPYC).", "r²SCAN+U single point, 12 runs (20 atoms, spin-polarised): from 13 s (24 k-points, light settings) to 31 s (48 k-points) on 4 vCPUs (AMD EPYC), summing to 4.1 min.", "r²SCAN+U single point, 29 runs: from 9 s (20 atoms, 140 k-points, light settings) to 88 s (40 atoms, 240 k-points, spin-polarised) on 16 vCPUs (AMD EPYC), summing to 13 min.", "r²SCAN+U search for the lowest filling of the orbitals, 2 runs (20 atoms, 18 k-points, spin-polarised, light settings): 16 to 46 s each on 4 vCPUs (AMD EPYC).", "r²SCAN+U relaxation, 3 runs (spin-polarised): from 38 s (20 atoms, 200 k-points, 6 steps) to 1.9 min (40 atoms, 240 k-points, 4 steps) on 16 vCPUs (AMD EPYC), summing to 3.6 min.", "r²SCAN+U single point with band energies, 5 runs (20 atoms, 480 k-points, spin-polarised): from 31 s (bands at 10 k-points) to 46 s (bands at 311 k-points) on 16 vCPUs (AMD EPYC), summing to 3.0 min.", "Together these used 5.5 vCPU-hours."]}}